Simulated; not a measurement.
{"formula": "PuTe2", "space_group": "P4/nmm", "property": "orbital make-up of the electronic states", "method": {"name": "r²SCAN+rVV10, with Löwdin's projections of the states", "program": "our DFT code", "known_error": "In our tests on 61 crystals, our DFT code and VASP agreed within 0.05 eV on a centre and 1 point on a share nine times in ten, but another choice of orbitals often changes a share by 10 to 60% of itself, and typically moves a centre by 0.1 eV, or by 0.3 for an early metal's d and 0.7 for a metal's p."}, "notes": ["Our DFT code projects the states on free atoms' orbitals, made orthogonal by Löwdin's method, and our own script averages over energy, so counts and shares are approximate.", "A shell's centre is the mean energy of the middle 80% of its filled states, over all its element's atoms, and its marks are the means around their 10% and 90% points. Its count includes its share of the bonds, so a formally empty shell has one too.", "Energies are from the Fermi level, and states are counted down to −12 eV, or −17 for Pu 6d, Te 5s and Te 5p. A shell may have gaps between its marks, so its centre is a mean and needn't be a level. Weight in a distant band can pull a mark far out, and the centre too.", "In reality the 5f states of Pu are much changed by spin–orbit coupling and by correlation, which are left out, so their figures are only a rough guide.", "Densities of states are of both spins, and are converged to about 5%, except beside narrow peaks and in dips. Those at the Fermi level are averaged over about 0.1 eV, so beside a steep edge they take in its tail.", "The rest of the states lies in shells that aren't named, such as most elements' outer s, or in no orbital, as between the atoms. Most metals' empty p shells aren't projected on, so their neighbours' counts and shares take in part of that weight.", "The d shell of Pu is wide enough to take in part of the neighbours' states, so its weight in the filled states and at the Fermi level can be too high.", "These states are calculated without spin–orbit coupling, which would split Te 5p.", "The remaining notes are on the crystal's structure and ground state.", "A partly filled 5f shell has several states in r²SCAN, and a calculation can end in one that is up to 0.1 eV per atom above the lowest, with another gap and another ranking of the magnetic orders. In our tests, r²SCAN's volumes for metals with moments on plutonium ran from 6% too small to 10% too large.", "The ground state's moments on plutonium are the spins alone, without the orbital moments that spin–orbit coupling brings. The real moments on plutonium, and their order, may be quite different, and in many such metals they vanish.", "DFT can miss strong correlation in the 5f bands of plutonium, so the real states at the Fermi level may be quite different.", "r²SCAN+rVV10 can give a metal moments that are too large, or that the real one lacks, and can choose the wrong order."], "structure": {"origin_choice": 2, "cell": {"a": 4.446, "c": 9.024}, "sites": [["Pu", "2c", 0.25, 0.25, 0.277], ["Te", "2a", 0.75, 0.25, 0], ["Te", "2c", 0.25, 0.25, 0.6363]], "relaxed_in": "r²SCAN+rVV10", "starting_structure": "a calculated one from the Materials Project"}, "values": {"filled_shells": {"Pu 6d": {"electrons_per_atom": 2.2, "centre_eV": null, "lower_mark_eV": null, "upper_mark_eV": -1.6}, "Pu 5f": {"electrons_per_atom": 5.4, "centre_eV": -1.21, "lower_mark_eV": -2.2, "upper_mark_eV": -0.5}, "Te 5s": {"electrons_per_atom": 1.7, "centre_eV": -11.46, "lower_mark_eV": -13.0, "upper_mark_eV": -8.6}, "Te 5p": {"electrons_per_atom": 4.2, "centre_eV": -3.14, "lower_mark_eV": -5.3, "upper_mark_eV": -1.3}}, "states_at_the_fermi_level_per_eV_per_atom": 0.96, "mean_states_per_eV_per_atom_in_ranges_from_the_fermi_level": {"−1.5 to 0 eV": 1.1, "−0.3 to 0 eV": 0.41, "0 to 0.3 eV": 1.43, "0 to 1.5 eV": 0.61}, "shares_at_the_fermi_level_percent": {"Pu 5f": 82, "Te 5p": 13, "Pu 6d": 3, "Te 5s": 1, "the rest": 1}, "states_at_the_fermi_level_per_eV_per_atom_of_its_element": {"Pu 6d": 0.099, "Pu 5f": 2.36, "Te 5s": 0.016, "Te 5p": 0.18}}, "ground_state": {"method": "r²SCAN+rVV10", "program": "our DFT code", "energy_above_hull_meV_per_atom": 0, "magnetic_order": "ferromagnetic"}, "notes_on_the_results": {"notes": ["Part of Pu 6d lies far down, among the s bands, which pull its lower mark down to −11.5 eV, and can pull its centre too, which comes out at −4.47 eV, so neither is given as a value.", "Within 1.5 eV of the Fermi level the density of states, per eV and atom and averaged over about 0.1 eV, is highest (2.31) at −1.05 eV. It stays above half of that from −1.73 to −0.63 eV, which reaches beyond those 1.5 eV. Within 1.5 eV of the Fermi level it is lowest (0.23) at +0.90 eV.", "The remaining notes are on the crystal's structure and ground state.", "An estimate puts this formula's other structure higher. It rests on a stored DFT result in our DFT code's r²SCAN, shifted by a fit to the scale of our DFT code's r²SCAN+rVV10. Only the shift depends on a structure that a learned potential relaxed."]}, "run_times": {"this_property": ["Our DFT code, r²SCAN+rVV10 single point with density of states (6 atoms, 256 k-points, 1,800-point k-mesh for the density of states, spin-polarised): 38 s on 16 vCPUs (AMD EPYC)."]}}